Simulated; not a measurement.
{"formula": "Na2C2O4", "space_group": "P2_1/c", "property": "Seebeck coefficient against doping and temperature", "of": {"carriers": "electrons"}, "method": {"name": "Boltzmann equation at a constant relaxation time, on HSE06's bands with spin–orbit coupling, as our own script fitted them to its levels and r²SCAN's", "program": "The DFT code and BoltzTraP2 26.3.1", "known_error": "In our only tests with gaps over 1 eV in r²SCAN, on three oxides and TiCoSb, whose gaps reach 2.2 eV, it fell short of all 14 measured coefficients, typically by a third. Our checks add no k-points between the lines that a note describes, so a value can occasionally be off by several times what they show, above all where many bands cross near an edge, as in a supercell."}, "notes": ["Each mass is that of one parabolic band with as many electrons and the same conductivity or Seebeck coefficient.", "The values without an axis are for grains of all orientations side by side. In so low a symmetry the axes are the conductivity's principal ones, which are found anew at each doping and temperature.", "While one sign of carrier conducts, the coefficient depends on how the relaxation time changes with energy, and not on its length. The second set of values has scattering in proportion to the density of states, which in doped crystals missed measurements by more, nearly always falling short, and sometimes had the wrong sign.", "The highest power factor is sought among the dopings of 10¹⁷ to 10²¹ per cm³ that give the coefficient the carriers' own sign, and leave the Fermi level within 0.5 eV of the gap.", "Doping only moves the Fermi level in the static crystal's bands, which is crude at 10²¹ per cm³. Phonon drag and polarons are left out, and whether the crystal can be so doped or so heated isn't calculated.", "The remaining notes are on the crystal's structure and ground state.", "The gap in r²SCAN is typically 20 to 30% too narrow, by our tests."], "caution": "The crystal's structure or ground state is in some doubt; see the notes after the results.", "values": {"net_doping_per_cm3": [1e+18, 1e+19, 1e+20, 1e+21], "seebeck_coefficient_microvolt_per_K": {"300 K": [-620, -422, -230, -76], "600 K": [-709, -511, -315, -134], "900 K": [-759, -560, -363, -172]}, "seebeck_coefficient_with_scattering_by_density_of_states_microvolt_per_K": {"300 K": [-569, -372, -181, -31], "600 K": [-651, -453, -256, -73], "900 K": [-702, -503, -306, -113]}, "seebeck_coefficient_by_axis_microvolt_per_K": {"best conducting": {"300 K": [-618, -420, -228, -72], "600 K": [-704, -505, -309, -126], "900 K": [-752, -554, -356, -165]}, "second": {"300 K": [-622, -424, -232, -83], "600 K": [-718, -520, -324, -144], "900 K": [-767, -569, -371, -180]}, "third": {"300 K": [-624, -426, -233, -73], "600 K": [-706, -508, -311, -127], "900 K": [-756, -557, -360, -168]}}, "conductivity_over_relaxation_time_1e18_per_ohm_m_s": {"300 K": [0.011, 0.11, 1.0, 8.6], "600 K": [0.0082, 0.082, 0.81, 6.7], "900 K": [0.0058, 0.058, 0.57, 4.9]}, "conductivity_over_relaxation_time_by_axis_1e18_per_ohm_m_s": {"best conducting": {"300 K": [0.015, 0.15, 1.5, 12], "600 K": [0.012, 0.12, 1.1, 9.1], "900 K": [0.0079, 0.079, 0.78, 6.5]}, "second": {"300 K": [0.011, 0.11, 1.1, 9.6], "600 K": [0.0093, 0.093, 0.91, 7.8], "900 K": [0.0068, 0.068, 0.67, 5.9]}, "third": {"300 K": [0.005, 0.05, 0.5, 4.2], "600 K": [0.0039, 0.039, 0.39, 3.1], "900 K": [0.0027, 0.027, 0.27, 2.3]}}, "fermi_level_above_the_conduction_band_bottom_eV": {"300 K": [-0.12, -0.06, 0.0, 0.12], "600 K": [-0.31, -0.19, -0.07, 0.08], "900 K": [-0.53, -0.35, -0.17, 0.03]}, "conductivity_mass_in_electron_masses": {"300 K": [2.7, 2.7, 2.7, 3.3], "600 K": [3.4, 3.4, 3.5, 4.2], "900 K": [4.8, 4.8, 4.9, 5.8]}, "seebeck_mass_in_electron_masses": {"300 K": [2.7, 2.7, 2.7, 2.6], "600 K": [2.7, 2.7, 2.7, 2.6], "900 K": [2.6, 2.6, 2.6, 2.5]}, "highest_power_factor_over_relaxation_time_1e10_W_per_m_K2_s": {"300 K": 6.5, "600 K": 13, "900 K": 14}, "doping_at_that_power_factor_per_cm3": {"300 K": 3e+20, "600 K": 6e+20, "900 K": 8e+20}, "seebeck_coefficient_at_that_power_factor_microvolt_per_K": {"300 K": -144, "600 K": -173, "900 K": -187}, "gap_of_these_bands_eV": 5.18}, "structure": {"cell": {"a": 3.435, "b": 5.245, "c": 10.347, "beta": 92.44}, "sites": [["Na", "4e", 0.2005, 0.0565, 0.1439], ["C", "4e", 0.3851, 0.0429, 0.4361], ["O", "4e", 0.2752, 0.2292, 0.9301], ["O", "4e", 0.3276, 0.6224, 0.8496]], "relaxed_in": "r²SCAN", "starting_structure": "a measured one from the Crystallography Open Database"}, "ground_state": {"method": "r²SCAN", "program": "dft", "energy_above_hull_meV_per_atom": 22, "magnetic_order": "none"}, "notes_on_the_results": {"notes": ["The bands are r²SCAN's, corrected by a fit to HSE06's own levels at 43 k-points. Near the edges the fit misses a point that is left out of it by about 5 meV, on average.", "The bands have a gap of 5.18 eV, against a gap of 3.86 eV in r²SCAN with spin–orbit coupling.", "Within 0.3 eV of their bottom, the conduction bands have minima at the zone-boundary point k = (0.5, 0, 0) (one valley). Here k is in the reciprocal axes of the conventional cell. Valleys with a barrier of under 15 meV between them count as one. Where two bands cross, the interpolation can make the crossing look like a valley.", "The sums count the calculated bands' states within 1.2 eV of the band edges, with BoltzTraP2's limit on the Fermi function's argument (fd._FD_XMAX) set to 60. For the second set, our script finds the mean squared velocity at each energy in bins of 0.005 meV, on up to eight randomly shifted k-meshes.", "BoltzTraP2 interpolated the bands from 878 k-points that symmetry leaves distinct, and misses further points near the edges by about 1 meV. The crystal's lattice planes lie up to 10.3 Å apart, so each k-point near a band edge was put on a line of 12 across the zone, at right angles to those planes. As a check, the sums were repeated with lines of half as many, and with a Fourier series that is smoother from one line to the next, each time with other random shifts. That changes the given tables of Seebeck coefficients and conductivities by 3% or less, with a coefficient's size taken as at least 86 μV/K and at most 500.", "The remaining notes are on the crystal's structure and ground state.", "Learned potentials relaxed some other structures of this formula and put them higher, and DFT didn't calculate them, so one may still be lower."]}, "run_times": {"this_property": ["r²SCAN+SOC single point with band energies, 6 runs (16 atoms, 56 k-points): from 9 s (bands at 24 k-points) to 24 s (bands at 117 k-points) on 16 vCPUs (AMD EPYC), summing to 85 s.", "Gaussian-process model of a hybrid's correction to the bands, 3 runs: 1 to 2 s each on 4 vCPUs (AMD EPYC), summing to 5 s.", "HSE06+SOC single point with band energies, 2 runs (16 atoms, 24 k-points, light settings): 70 s (bands at 18 k-points) and 74 s (bands at 14 k-points) on 16 vCPUs (AMD EPYC).", "r²SCAN+SOC single point with band energies, 5 runs (16 atoms, 56 k-points, bands at 121 k-points): 21 to 84 s each on 16 vCPUs (Intel Xeon), summing to 4.6 min.", "BoltzTraP2, band interpolation and Boltzmann transport, 3 runs (16 atoms, 10 bands): from 30 s to 40 s (both of those: 878 irreducible k-points) on 4 vCPUs (Intel Xeon), summing to 1.7 min.", "BoltzTraP2, band interpolation and search for valleys (16 atoms, 10 bands, 279 irreducible k-points): 5 s on 4 vCPUs (Intel Xeon).", "Together these used 2.4 vCPU-hours."]}}